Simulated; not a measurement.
{"formula": "TaNbMoFe", "space_group": "F-43m", "property": "optical response and colour of a metal", "method": {"name": "r²SCAN", "program": "dft", "known_error": "In our tests on 21 metals, its reflectance near 633 nm missed the measured one by 4 percentage points in the median, but by 19 to 28 in copper, TiN and AuAl₂, and in an earlier test by 38 in VN."}, "notes": ["The spectrum is that of independent particles, without local fields or spin–orbit coupling. The free electrons' damping isn't calculated, but taken as 0.1 eV. The transitions between bands are smeared by 0.1 eV, and their lifetimes, which would smooth peaks and dips, are left out.", "A reflectance is a flat surface's at normal incidence, and the colour is that of its mirror reflection in daylight. They and ε are means over polarisations. The film is free-standing and has that mean ε, and the sunlight is AM1.5G. The sphere is far smaller than the wavelength, and a value for a range is a mean over photon energy.", "These are the figures of the magnetic order that is given, and can change much with that order. The plasma energy and colour can be far off if the moments are false.", "The lowest plasmon is taken as the first energy at which ε₁ rises through zero with an ε₂ under 2, or under 5 if that zero is sharp. The strongest peak of energy loss can lie far higher. Over 8 eV ε₁ often grazes zero, so the plasmon can be many eV wide, and another zero could have counted. Its energy hasn't been tested against measurement.", "The remaining notes are on the crystal's structure and ground state.", "r²SCAN puts the magnetic metals Cr, Fe and Co too low in energy beside many of their compounds, so one that has been made can seem unstable, most of all where that element is among its competing phases.", "r²SCAN can give a metal moments that are too large, or that the real one lacks, and can choose the wrong order."], "structure": {"cell": {"a": 6.289}, "sites": [["Ta", "4a", 0, 0, 0], ["Nb", "4b", 0.5, 0.5, 0.5], ["Mo", "4c", 0.25, 0.25, 0.25], ["Fe", "4d", 0.75, 0.75, 0.75]], "relaxed_in": "r²SCAN", "starting_structure": "a calculated one from the Alexandria database"}, "values": {"unscreened_plasma_energy_of_free_electrons_eV": 4.09, "lowest_plasmon_eV": 15.35, "interband_onset_eV": null, "reflectance_percent": {"450 nm": 60, "550 nm": 66, "633 nm": 67, "650 nm": 65}, "permittivity_at_633_nm": {"ε1": 3.2, "ε2": 51}, "interband_ε2": {"0.5 eV": 58, "0.75 eV": 55, "1 eV": 57, "1.25 eV": 44, "1.5 eV": 40, "2 eV": 49, "3 eV": 23, "5 eV": 15}, "colour_CIELAB": {"L*": 85, "a*": 0, "b*": 5, "C*": 5}, "sunlight_absorbed_by_an_opaque_piece_percent": 36, "daylight_through_a_10_nm_film_percent": 10, "absorption_of_a_small_sphere_in_water_um2_per_um3": {"400 to 700 nm": 8.8, "700 to 1350 nm": 2.9}, "mean_interband_ε2_from_800_to_2500_nm": 51}, "ground_state": {"method": "r²SCAN", "program": "dft", "energy_above_hull_meV_per_atom": 79, "magnetic_order": "antiferromagnetic"}, "notes_on_the_results": {"notes": ["The mean ε₁ first rises through zero at 0.56 eV, but with an ε₂ of 65 that is too damped to count as a plasmon. The lowest zero that is sharp, or has little loss, is the plasmon at 15.35 eV.", "Up to 8 eV, the mean ε₂ of the transitions between bands has a local peak of 51 at 1.9 eV. It is already over 1 at 0.3 eV, the lowest energy that is looked at, so no onset is given. A clear window, in which it stays under 1 just above the plasmon, is looked for only where the plasmon lies under 5 eV.", "The absorption of a small sphere of it in water has no strong, clear peak between 0.5 and 5 eV, but rises to 36 μm² per μm³ by 5 eV. The sphere's plasmon needs ε₁ near −3.5 and a small ε₂."]}, "run_times": {"this_property": ["r²SCAN single point with independent-particle optics (8 atoms, 720 k-points, 180-point k-mesh for the optics, 136 bands, k·p interpolation between the k-points, spin-polarised): 2.4 min on 4 vCPUs (AMD EPYC)."]}}